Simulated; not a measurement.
{"formula": "Sc4Ru3Au", "space_group": "P4/mmm", "property": "plasma frequency and Fermi velocity", "method": {"name": "r²SCAN", "program": "The DFT code and BoltzTraP2 26.3.1", "known_error": "In our tests on 28 metals, its plasma frequencies missed the measured ones by 13% in the median and were mostly too high, most of all in the magnets Fe and FeSn, at 1.7 and 2.6 times the measured."}, "notes": ["BoltzTraP2 interpolated the bands from 913 irreducible k-points. The sums over the Fermi surface are at 300 K, without spin–orbit coupling. The plasma frequency is Drude's, unscreened. All electrons are taken to have one mean free path λ, which isn't calculated. Correlations that make electrons heavier are left out."], "values": {"plasma_frequency_eV": 4.37, "rms_fermi_velocity_1e5_m_per_s": 5.67, "resistivity_times_mean_free_path_1e-16_ohm_m2": 15.7, "lowest_plasma_frequency_eV": 4.2, "highest_plasma_frequency_eV": 4.69, "resistivity_times_mean_free_path_along_best_axis_1e-16_ohm_m2": 14.2, "resistivity_times_mean_free_path_along_worst_axis_1e-16_ohm_m2": 16.6}, "structure": {"cell": {"a": 4.557, "c": 6.512}, "sites": [["Sc", "4i", 0, 0.5, 0.2387], ["Ru", "1a", 0, 0, 0], ["Ru", "1b", 0, 0, 0.5], ["Ru", "1c", 0.5, 0.5, 0], ["Au", "1d", 0.5, 0.5, 0.5]], "relaxed_in": "r²SCAN", "starting_structure": "a calculated one from the Alexandria database"}, "ground_state": {"method": "r²SCAN", "program": "dft", "energy_above_hull_meV_per_atom": 14, "magnetic_order": "none"}, "notes_on_the_results": {"notes": ["The plasma frequency is 4.20 eV in the ab plane and 4.69 along c, with a root mean square of 4.37. On their own k-mesh, these sums have 0.38 states per eV and atom at the Fermi level.", "The resistivity times λ is 16.6 × 10⁻¹⁶ Ω m² in the ab plane and 14.2 along c, with a harmonic mean of 15.7."]}, "run_times": {"this_property": ["r²SCAN single point with band energies, 2 runs (8 atoms, 360 k-points): 12 s (bands at 60 k-points) and 14 s (bands at 144 k-points) on 4 vCPUs (AMD EPYC).", "r²SCAN single point with band energies, 5 runs (8 atoms, 360 k-points): from 8 s (bands at 356 k-points) to 14 s (bands at 913 k-points) on 16 vCPUs (AMD EPYC), summing to 60 s.", "BoltzTraP2, band interpolation and Boltzmann transport, 4 runs (8 atoms): from 6 s (7 bands, 356 irreducible k-points) to 11 s (7 bands, 913 irreducible k-points) on 4 vCPUs (AMD EPYC), summing to 32 s.", "Together these used 20 vCPU-minutes."]}}